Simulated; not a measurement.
{"film": "Mo", "face": "Mo(110)", "precursor": "MoO2F2", "co_reactants": ["SiH(CH3)3"], "about": "A calculated cycle of thermal atomic layer deposition (ALD), in growth on one face of the film itself, so it says nothing of nucleation on another material. Its values are calculated, and use a measurement only where they say so. The precursor and the process may never have been tried, and volatility wasn't calculated. * marks an adsorbed species, (g) a gas and (s) a solid. Formulas show which atoms are joined, and no multiple bonds.", "caveat": "In rev-vdW-DF2's tests of this slab with Cl, CO and an adatom, a finer k-mesh than the energies' moved an energy of adsorption by up to 0.03 eV (1.5%), a wider cell (where the site was the same) by 0.02 eV (0.8%), and more held layers by 0.02 eV (0.9%), where the percentages are of those energies' mean size.", "series": ["Thermal ALD on Mo(110) with SiH(CH3)3, in which the metal's precursor changes", "Thermal ALD on Mo(110) from MoO2F2, in which the co-reactant changes", "Thermal ALD from MoO2F2 and SiH(CH3)3, in which the film or its face changes"], "conditions": "MoO2F2 at 10 Pa for 2 s, then SiH(CH3)3 at 100 Pa for 10 s, each followed by 5 s in vacuum.", "method": {"slab": "The slab was cut from the crystal at rev-vdW-DF2's lattice (a = 3.149 Å), and is 6.7 Å thick, with its lowest 50% of atoms held.", "dft": "Plane-wave PAW DFT in our DFT code. Each adsorbed fragment and each step was calculated alone on a slab about 11 to 14 Å wide. Learned potentials proposed poses and paths, and rev-vdW-DF2 gave the structures and the adsorbates' harmonic vibrations. r²SCAN+rVV10, optB88-vdW and RPBE are single points on those. optB88-vdW is close kin to rev-vdW-DF2, so their agreement shows little. RPBE has no dispersion, and can leave a molecule unbound on those structures, which acts as a false barrier to its landing, so its kinetics means little for bulky precursors.", "network": "The steps were listed by rule: the loss of each ligand, the scissions of small fragments, chosen transfers of H and of ligands, and the ways to volatile products. A step outside that list may be faster. A metal complex or silane that any of our cycles doses is taken only in the pose in which it lands, even where a step makes it on the face. Some have a form that is lower by 0.2 to about 2 eV, so such a step can be far too slow. No step here joins C* to C2*, which can matter. ", "rates": "Harmonic transition-state theory, on the adsorbates' own modes less a saddle's lowest, with those under 50 cm⁻¹ raised to that, and ideal gases with their full entropy. There's no tunnelling, and equivalent paths count once. Diffusion and a molecule's landing in its adsorbed state are assumed to have no barrier. An atom joins or leaves a solid, with no barrier, as a bare adatom. On a flat face a lone one usually lies well above the solid, so the last ligand may leave more easily at a real step or island. A metal atom can also do so with one of the face's O, as at a kink, and in a further run with one halogen. Either can give etching, which may or may not be real. Where DFT's layers of a compound film's own elements, or of Al or Zn, gather into islands, atoms also pass straight between those and the solids, which can speed etching as well as growth, though a step's values are a lone adatom's. Other atoms first have to leave theirs.", "simulation": "Our own mean-field rate equations, with 15 sites a nm² and nothing fitted to measurements, ran from the clean face for up to 100 cycles. Residues can go on building up for thousands, so even a growth that isn't marked as still changing may later fall, or stop. By-products never return, one with a metal, Si or B but no C or H leaves no faster than its vapour pressure in that functional allows (where it isn't also a reactant, and the calculated solids and 100 Pa of O2 can make it up; RPBE's is often many powers of ten above the others', and can give false etching), and the face keeps its structure. In a cycle, residues stay on top and block the face, and a solid that their chemical potentials favour is only noted. The precursor was also run by itself, on the steps that all its cycles on this face share, and once more with its metal's carbides, nitrides, oxides and phosphides free to grow and one atomic layer of the film within reach. Any carbon of its own can also become graphite, with no barrier, in a third such run, and in no other. In those three its own O, and its N except on a nitride, are crowded as its other fragments are. No other solid has a surface of its own, so the model can miss the growth of an oxide that ends a real window. The cycles ended sooner only where they repeated exactly, or were very slow to integrate. Any others are marked as still changing if their deposit varied by over 5% plus 0.005 atoms a nm² in the last 30, unless they swing. A swing's mean can depend on the time steps. Si or B that nothing takes up stays adsorbed, so its dose limits itself by assumption. Bare foreign adatoms that are under 1e-20 a site name no solid, unless the face also holds islands of them, or bare carbon chains.", "crowding": "A fragment's binding weakens as in DFT's layers of it, or of one with the same two or more atoms other than H, and steeply beyond the densest, which a small cell can make too sharp for a large ligand. Any other, and NH3, is raised by the layer's spreading pressure times its van der Waals footprint, and if it's volatile by at most its binding. Any attraction in DFT's layers is left out, unless single atoms gather into islands. A gas with a calculated vapour pressure counts as volatile above 1e-4 Pa, a sharp switch that can itself start or stop the growth. Only this cycle's own layers lend their curves, so another cycle on this face may crowd the same fragment differently. A molecule that may lie on top of the layer takes almost no room, so one that evaporates slowly can pile up past a layer. A metal complex's saddle is raised as its reactants are, and any other by the mean of its two sides. There are no hydrogen bonds between unlike species, so NH3 and H2O are hindered too much. In 5678 of our rev-vdW-DF2 calculations of a fragment or a saddle in a layer of another, made after this rule was chosen, the mean rise was 0.52 eV, and 0.80 eV by this rule, whose mean error was 0.50 eV (77% of the rises' mean size). 40% of those layers were of O, CO, Cl or F, and 75% on pure metals. A full layer can jam, since a step's products need their whole size in it, which can give a false lack of growth. Growth can be very sensitive to those sizes: making one residue 7% smaller cut one cycle's a hundredfold, and giving fragments that differ only in H their own sizes, in place of one, moved some onsets by over 200 K, in several functionals alike. The model also assumes that H crowds only H, that bare metal atoms crowd only each other, that a co-reactant's own O, N, halogen, Si, B, Al or Zn species crowd only each other (but for O beside a halide or oxide precursor), and that all the rest crowd each other. In DFT's layers those groups do crowd each other. The assumption stands in for a real layer's defects and for reactions on top of it, so the groups' amounts can add up to more than a real face holds. One further run has a single group."}, "checks_against_measurements": ["This model missed our pass mark against published processes (70% of each outcome right, and temperatures within 50 K, better than guessing their median and 75% in order). So did an earlier version, whose cases guided its changes. It ran at its own doses, on flat faces, and is fitted to no case, but wasn't built blind to any. Growth counted, self-limited or not, at any temperature that the paper tried, unless one foreign solid stayed favoured. The figures are rev-vdW-DF2's. Its new cases are too few for a pass. Of 6 processes that grew the metal, it grew it in 3, but all of those are just old cases with one more dose. In 6 that grew an oxide or a nitride, it grew no metal, but nothing else either. For 7 precursors, its temperatures of decomposition were a mean 219 K from the published ones (42% of the absolute temperature; +162 K with its sign), or 120 K (23%; +40 K) if their carbon can become graphite, against 85 K for guessing their median. Many of the published ones are only upper bounds, and one is disputed. On the old cases, which are no test of the changes, it grew the metal in 19 of the 24 that did (RPBE in 4, and rev-vdW-DF2 in 2 if every adsorbate crowds every other), and wrongly in 3 of the 11 that didn't. It was off by 78 K (16%; +58 K) in 18 lowest reported temperatures of growth, against 47 K for guessing, and by 267 K (50%; +255 K) in 8 of decomposition, or 126 K (24%; +37 K) with graphite, against 86 K. Temperatures outside 50 to 650 °C count as those ends, and without graphite 9 of the 15 precursors didn't decompose below 650 °C. Most of the processes that grew the metal burn the ligands of Ru, Rh or Ir, and none confirms the model's growth from a chloride, or of a silicide or an aluminide.", "Against the tabulated enthalpies of 26 whole reactions of 12 precursors (halides, carbonyls and RuO₄), for each molecule of precursor, the mean absolute error was 1.57 eV (47% of the mean size) in rev-vdW-DF2, 1.59 (47%) in r²SCAN+rVV10, 1.94 (57%) in optB88-vdW and 1.76 (52%) in RPBE. Every one was too far uphill in every method, so the methods' spread doesn't show this error. VASP repeated three of them in all but RPBE, and was a further 0.05 to 0.36 eV uphill (2% to 13% of the error). In rev-vdW-DF2, 93 differences between them of over 0.3 eV (5.1 on average) were 15% off, and 95% had the right sign. So rev-vdW-DF2 missed our pass mark (0.5 eV and 15%). For 3 that burn two precursors' ligands, the mean absolute error was 5.53 eV (8.9% of the mean size) in rev-vdW-DF2, 4.46 (7.1%) in r²SCAN+rVV10, 5.67 (9.1%) in optB88-vdW and 4.88 (7.8%) in RPBE. So rev-vdW-DF2 missed our pass mark (the same).", "Against 15 barriers of small molecules on Ru, Rh, Ir and NiAl, derived from measurements (three are those of functionals that match molecular beams, one of them RPBE), the mean absolute error was 0.41 eV (46% of the mean size) in rev-vdW-DF2, 0.50 (55%) in r²SCAN+rVV10, 0.35 (39%) in optB88-vdW and 0.16 (18%) in RPBE. On average rev-vdW-DF2 put the 7 from the gas 0.56 eV (77%) too low, the 5 splittings on the surface 0.29 eV (31%) too low and the 3 recombinations 0.28 eV (22%) too high. In rev-vdW-DF2, 29 differences between them of over 0.2 eV (0.87 on average) were 58% off, and 86% had the right sign. So rev-vdW-DF2 missed our pass mark (0.2 eV and 25%, with differences under 50% off and 85% right in sign). RPBE met it. Trends between faces are barely tested. No measured case had a halogen, a precursor or a large ligand, or was on Mo or a silicide.", "Against 9 binding energies of H, O and small molecules on Ru, Rh and Ir, derived from measurements, the mean absolute error was 0.33 eV (29% of the mean size) in rev-vdW-DF2, 0.49 (43%) in r²SCAN+rVV10, 0.33 (29%) in optB88-vdW and 0.29 (25%) in RPBE. In rev-vdW-DF2, all of them were too strong. RPBE's error is mostly that of NH₃ and two alkanes, which it binds too weakly or not at all. In rev-vdW-DF2, 7 differences between them of over 0.2 eV (0.61 on average) were 25% off, and 100% had the right sign. So rev-vdW-DF2 missed our pass mark (0.2 eV and 25%, with differences under 50% off and 85% right in sign). Trends between faces are barely tested. No measured case had a halogen, a precursor or a large ligand, or was on Mo or a compound."], "this_network": {"fragments": 103, "steps": {"with a saddle": 172, "with no saddle on their lowest proposed path": 5, "with an estimated top": 8, "dropped, since a fragment of theirs falls apart by itself": 2}, "layers": 15}, "how_steps_are_given": "Each functional's list is the reaction energy and the barrier (electronic, in eV), and log10 of the rate constant per second at 200, 300 and 400 °C. All are for the bare face, and count from reactants that lie apart, so crowding changes them. A rate is the constant times each reactant's coverage, and a landing's is for one site at its dose's pressure. The bonds and the prefactor are rev-vdW-DF2's, and the prefactor goes with the electronic barrier at 300 °C. The lists of fastest steps rank only scissions, chosen transfers and desorption, and not additions or most other reverse steps, which may be faster.", "cycle": {"simulation": "rev-vdW-DF2's at 575 °C", "outcome": "self-limited growth, with solid SiO2 favoured", "its last cycle's balance for each Mo atom, to two figures, without traces but with side reactions, which an endless supply of gas can make huge": "1.4 MoO2F2(g) + 1.2 SiH(CH3)3(g) → Mo(s) + 0.35 MoO2F(g) + 0.06 SiF4(g) + 1.1 SiF2(g) + 2 CO(g) + 3.5 H2(g) + 1.4 CH3(g) + 0.14 CH4(g)", "doubt": "For its gases to leave at 575 °C, the model's crowding has to weaken their binding: MoO2F's by at least 2.1 eV. On a real face they may stay, or react in another way.", "route": "One closed route along that cycle's net flows, for one unit of Mo. Others run beside it, so its net reaction needn't be the balance.", "net": {"reaction": "MoO2F2(g) + SiH(CH3)3(g) → Mo(s) + SiF2(g) + 2 CO(g) + 7/2 H2(g) + CH3(g)", "electronic energy, and free energy at 200, 300 and 400 °C with each gas at 1 bar, in eV": {"rev-vdW-DF2": [6.61, 2.32, 1.59, 0.86], "r²SCAN+rVV10": [7.13, 2.84, 2.11, 1.38], "optB88-vdW": [6.59, 2.3, 1.57, 0.84], "RPBE": [6.66, 2.37, 1.64, 0.91]}, "agreement": "The functionals agree on the sign at 300 °C, where they differ by up to 0.54 eV, or 31% of its mean size.", "by_other_methods": {"about": "Enthalpy at 298 K, partly from measurement. The gases and the solid's free atoms are in each method, in Gaussians, with rev-vdW-DF2's vibrations. The atoms condense by their elements' measured enthalpies of sublimation (CRC Handbook, 2000), and a compound forms from its elements in rev-vdW-DF2. It has no spin–orbit coupling, whose lowering of a heavy atom would put deposition further downhill. No rate or simulation uses it. Against the tabulated enthalpies of 12 reductions of gaseous halides and oxides by H₂, the mean absolute error was 0.46 eV (20% of the mean size) in ωB97M-V, 0.55 (23%) in ωB97M(2) and 0.35 (15%) in CCSD(T). So ωB97M-V missed our pass mark (0.5 eV and 15%). On the 26 reactions by which the slabs' methods were checked, the mean absolute error was 0.72 eV (21% of the mean size) in ωB97M-V, 0.85 (25%) in ωB97M(2) and 0.32 (9.4%) in CCSD(T). On the 3 that burn ligands, the mean absolute error was 1.68 eV (2.7% of the mean size) in ωB97M-V, 1.68 (2.7%) in ωB97M(2) and 0.32 (2.1%) in CCSD(T) (on the 1 that gave a value). No scored case had Rh or Ir.", "enthalpy_at_25_°C_eV": {"CCSD(T)": 4.1, "ωB97M-V": 3.93, "ωB97M(2)": 4.77}}}, "doses": [{"dose": "MoO2F2", "sum": "MoO2F2(g) + Si* → Mo(s) + SiF2(g) + 2 O*", "steps": [{"step": "MoO2F2(g) → MoO2F2*", "rev-vdW-DF2": [-4.05, 0.0, 3.8, 3.8, 3.7], "r²SCAN+rVV10": [-4.54, 0.0, 3.8, 3.8, 3.7], "optB88-vdW": [-4.08, 0.0, 3.8, 3.8, 3.7], "RPBE": [-2.51, 0.0, 3.8, 3.8, 3.7]}, {"step": "MoO2F2* + Si* → MoO2F* + SiF*", "rev-vdW-DF2": [-0.48, 0.41, 8.4, 9.2, 9.7], "r²SCAN+rVV10": [-0.52, 0.49, 7.6, 8.5, 9.1], "optB88-vdW": [-0.45, 0.44, 8.2, 9.0, 9.5], "RPBE": [-0.6, 0.48, 7.7, 8.6, 9.2], "bonds_at_the_saddle": "Mo–F 1.99 Å, F–Si 2.29 Å", "log10_prefactor": 12.8}, {"step": "MoO2F* → MoO2* + F*", "rev-vdW-DF2": [0.08, 0.65, 5.1, 6.3, 7.1], "r²SCAN+rVV10": [0.0, 0.64, 5.2, 6.4, 7.2], "optB88-vdW": [0.06, 0.62, 5.4, 6.5, 7.3], "RPBE": [0.3, 0.79, 3.6, 5.0, 6.1], "bonds_at_the_saddle": "Mo–F 2.57 Å", "log10_prefactor": 12.0}, {"step": "MoO2* → MoO* + O*", "rev-vdW-DF2": [0.02, 10.8, 11.1, 11.3], "r²SCAN+rVV10": [-0.01, 10.8, 11.1, 11.3], "optB88-vdW": [-0.01, 0.15, 11.0, 11.3, 11.5], "RPBE": [-0.07, 0.07, 11.8, 11.9, 12.0], "bonds_at_the_saddle": "Mo–O 3.15 Å", "log10_prefactor": 12.6}, {"step": "SiF* + F* → SiF2*", "rev-vdW-DF2": [0.46, 0.75, 4.7, 6.1, 7.1], "r²SCAN+rVV10": [0.56, 0.9, 3.1, 4.8, 6.0], "optB88-vdW": [0.45, 0.76, 4.5, 6.0, 7.0], "RPBE": [0.38, 0.69, 5.4, 6.7, 7.6], "bonds_at_the_saddle": "F–Si 2.22 Å", "log10_prefactor": 12.7}, {"step": "SiF2* → SiF2(g)", "rev-vdW-DF2": [2.4, 2.4, -8.2, -3.9, -1.0], "r²SCAN+rVV10": [2.89, 2.89, -13.4, -8.2, -4.6], "optB88-vdW": [2.36, 2.36, -7.7, -3.5, -0.6], "RPBE": [1.92, 1.92, -3.1, 0.3, 2.6], "log10_prefactor": 17.2}, {"step": "MoO* → Mo(s) + O*, as at a kink, with no saddle by assumption", "reaction_energy_eV": {"rev-vdW-DF2": -1.58, "r²SCAN+rVV10": -1.63, "optB88-vdW": -1.51, "RPBE": -1.52}}]}, {"dose": "SiH(CH3)3", "sum": "SiH(CH3)3(g) + 2 O* → 2 CO(g) + 7/2 H2(g) + CH3(g) + Si*", "steps": [{"step": "SiH(CH3)3(g) → SiH(CH3)3*", "rev-vdW-DF2": [-0.42, 0.0, 5.0, 4.9, 4.9], "r²SCAN+rVV10": [-0.55, 0.0, 5.0, 4.9, 4.9], "optB88-vdW": [-0.48, 0.0, 5.0, 4.9, 4.9], "RPBE": [0.44, 0.44, -2.6, -1.7, -1.0]}, {"step": "SiH(CH3)3* → Si(CH3)3* + H*, with no saddle by assumption", "note": "Many starts of SiH(CH3)3* fell apart as they relaxed on the learned potential PET-MAD, so the simulation lets it split and rejoin with no saddle, beside any path that has one. DFT didn't test that.", "reaction_energy_eV": {"rev-vdW-DF2": -1.48, "r²SCAN+rVV10": -1.64, "optB88-vdW": -1.29, "RPBE": -1.11}}, {"step": "Si(CH3)3* → Si(CH3)2* + CH3*", "rev-vdW-DF2": [-0.39, 0.49, 7.9, 8.8, 9.4], "r²SCAN+rVV10": [-0.43, 0.5, 7.8, 8.7, 9.3], "optB88-vdW": [-0.31, 0.55, 7.3, 8.3, 8.9], "RPBE": [-0.32, 0.61, 6.7, 7.7, 8.5], "bonds_at_the_saddle": "Si–C 2.30 Å", "log10_prefactor": 13.1}, {"step": "Si(CH3)2* → SiCH3* + CH3*", "rev-vdW-DF2": [-0.9, 0.22, 10.5, 10.9, 11.1], "r²SCAN+rVV10": [-0.99, 0.22, 10.5, 10.9, 11.2], "optB88-vdW": [-0.83, 0.25, 10.2, 10.6, 10.9], "RPBE": [-0.81, 0.28, 9.8, 10.3, 10.7], "bonds_at_the_saddle": "C–Si 2.20 Å", "log10_prefactor": 12.8}, {"step": "SiCH3* → CH3* + Si*", "rev-vdW-DF2": [-0.04, 1.19, 0.0, 2.1, 3.6], "r²SCAN+rVV10": [-0.04, 1.3, -1.1, 1.2, 2.8], "optB88-vdW": [0.03, 1.23, -0.4, 1.8, 3.3], "RPBE": [0.34, 1.48, -3.0, -0.4, 1.5], "bonds_at_the_saddle": "C–Si 2.20 Å", "log10_prefactor": 12.6}, {"step": "CH3* → CH2* + H*", "times": "2", "rev-vdW-DF2": [-0.24, 0.65, 7.5, 8.5, 9.2], "r²SCAN+rVV10": [-0.32, 0.68, 7.2, 8.2, 9.0], "optB88-vdW": [-0.21, 0.69, 7.1, 8.2, 8.9], "RPBE": [-0.2, 0.69, 7.2, 8.2, 9.0], "bonds_at_the_saddle": "C–H 1.59 Å", "log10_prefactor": 14.3}, {"step": "CH2* → CH* + H*", "times": "2", "rev-vdW-DF2": [-0.77, 11.3, 11.5, 11.6], "r²SCAN+rVV10": [-0.85, 0.16, 11.4, 11.5, 11.7], "optB88-vdW": [-0.77, 0.2, 11.0, 11.2, 11.4], "RPBE": [-0.75, 0.18, 11.2, 11.4, 11.5], "bonds_at_the_saddle": "C–H 1.51 Å", "log10_prefactor": 13.0}, {"step": "CH3* → CH3(g)", "rev-vdW-DF2": [2.68, 2.68, -11.1, -6.3, -2.9], "r²SCAN+rVV10": [2.65, 2.65, -10.8, -6.0, -2.7], "optB88-vdW": [2.58, 2.58, -10.0, -5.3, -2.1], "RPBE": [2.04, 2.04, -4.3, -0.7, 1.9], "log10_prefactor": 17.3}, {"step": "CH* → C* + H*", "times": "2", "rev-vdW-DF2": [-0.01, 1.11, 2.3, 4.2, 5.5], "r²SCAN+rVV10": [-0.03, 1.18, 1.5, 3.5, 4.9], "optB88-vdW": [0.04, 1.17, 1.6, 3.6, 5.0], "RPBE": [0.16, 1.24, 0.9, 3.0, 4.5], "bonds_at_the_saddle": "C–H 1.53 Å", "log10_prefactor": 13.9}, {"step": "C* + O* → CO*", "times": "2", "rev-vdW-DF2": [1.73, 2.56, -13.8, -9.0, -5.7], "r²SCAN+rVV10": [1.88, 2.79, -16.1, -11.0, -7.4], "optB88-vdW": [1.71, 2.54, -13.5, -8.8, -5.5], "RPBE": [1.4, 2.42, -12.3, -7.8, -4.7], "bonds_at_the_saddle": "C–O 1.88 Å", "log10_prefactor": 13.5}, {"step": "CO* → CO(g)", "times": "2", "rev-vdW-DF2": [1.97, 1.97, -4.7, -1.1, 1.4], "r²SCAN+rVV10": [2.17, 2.17, -6.7, -2.8, -0.1], "optB88-vdW": [1.91, 1.91, -4.0, -0.5, 1.8], "RPBE": [1.45, 1.45, 0.9, 3.5, 5.3], "log10_prefactor": 16.2}, {"step": "2 H* → H2*, with no saddle by assumption", "times": "7/2", "note": "Many starts of H2* fell apart as they relaxed on the learned potential PET-MAD, so the simulation lets it split and rejoin with no saddle, beside any path that has one. DFT didn't test that.", "reaction_energy_eV": {"rev-vdW-DF2": 1.01, "r²SCAN+rVV10": 1.13, "optB88-vdW": 0.99, "RPBE": 0.95}}, {"step": "H2* → H2(g)", "times": "7/2", "rev-vdW-DF2": [0.4, 0.4, 10.5, 11.1, 11.6], "r²SCAN+rVV10": [0.49, 0.49, 9.5, 10.3, 10.9], "optB88-vdW": [0.35, 0.35, 11.0, 11.6, 11.9], "RPBE": [0.21, 0.21, 12.6, 12.8, 13.0], "log10_prefactor": 14.7}]}]}, "competing_reactions": {"fastest_steps_of_each_reactant_and_ligand": {"MoO2F2*": [{"step": "MoO2F2* → MoOF2* + O*, with no saddle by assumption", "note": "Many starts of MoO2F2* fell apart as they relaxed on the learned potential PET-MAD, so the simulation lets it split and rejoin with no saddle, beside any path that has one. DFT didn't test that.", "reaction_energy_eV": {"rev-vdW-DF2": -0.38, "r²SCAN+rVV10": -0.44, "optB88-vdW": -0.4, "RPBE": -0.38}}, {"step": "MoO2F2* → MoOF2* + O*", "rev-vdW-DF2": [-0.38, 0.22, 10.5, 10.9, 11.2], "r²SCAN+rVV10": [-0.44, 0.19, 10.8, 11.2, 11.4], "optB88-vdW": [-0.4, 0.18, 10.9, 11.2, 11.4], "RPBE": [-0.38, 0.19, 10.8, 11.2, 11.4], "bonds_at_the_saddle": "Mo–O 2.65 Å", "log10_prefactor": 12.8}, {"step": "MoO2F2* + Si* → MoO2F* + SiF*", "values": "as above"}, {"step": "MoO2F2* → MoO2F2(g)", "rev-vdW-DF2": [4.05, 4.05, -24.8, -17.4, -12.2], "r²SCAN+rVV10": [4.54, 4.54, -30.0, -21.7, -15.9], "optB88-vdW": [4.08, 4.08, -25.1, -17.6, -12.4], "RPBE": [2.51, 2.51, -8.3, -3.8, -0.7], "log10_prefactor": 18.3}], "SiH(CH3)3*": [{"step": "SiH(CH3)3* → Si(CH3)3* + H*, with no saddle by assumption", "values": "as above"}, {"step": "SiH(CH3)3* → SiH(CH3)3(g)", "rev-vdW-DF2": [0.42, 0.42, 11.4, 12.1, 12.6], "r²SCAN+rVV10": [0.55, 0.55, 10.1, 11.0, 11.6], "optB88-vdW": [0.48, 0.48, 10.8, 11.6, 12.1], "RPBE": [-0.44, 0.0, 13.0, 13.1, 13.1], "log10_prefactor": 15.8}, {"step": "SiH(CH3)3* → Si(CH3)3* + H*", "note": "Its top isn't a converged saddle, but is held where a learned potential's was.", "rev-vdW-DF2": [-1.48, 9.8, 10.1, 10.2], "r²SCAN+rVV10": [-1.64, 0.15, 10.0, 10.2, 10.4], "optB88-vdW": [-1.29, 0.22, 9.2, 9.6, 9.8], "RPBE": [-1.11, 0.32, 8.2, 8.7, 9.1], "log10_prefactor": 11.5}]}, "the_precursor_alone": {"about": "One dose and purge of the precursor on the clean face at 400 °C, in rev-vdW-DF2's simulation.", "gases_given_off_less_taken_up_per_nm2": {"MoO2F2(g)": -9.6, "MoOF4(g)": 4.5, "MoOF3(g)": 0.37, "MoF5(g)": 0.014}, "left_on_each_nm2": {"O*": 14}, "doubt": "For its gases to leave at 400 °C, the model's crowding has to weaken their binding: MoOF4's by at least 1.1 eV and MoOF3's by at least 1.5 eV. On a real face they may stay, or react in another way.", "one_of_its_routes": "MoO2F2(g) → 1/2 Mo(s) + 1/2 MoOF4(g) + 3/2 O*", "steps": [{"step": "MoO2F2(g) → MoO2F2*", "values": "as above"}, {"step": "MoO2F2* → MoOF2* + O*, with no saddle by assumption", "values": "as above"}, {"step": "MoOF2* → MoF2* + O*", "times": "1/2", "rev-vdW-DF2": [-0.71, 0.24, 9.9, 10.3, 10.6], "r²SCAN+rVV10": [-0.76, 0.24, 9.9, 10.4, 10.7], "optB88-vdW": [-0.73, 0.22, 10.1, 10.5, 10.8], "RPBE": [-0.63, 0.23, 10.0, 10.4, 10.7], "bonds_at_the_saddle": "Mo–O 2.72 Å", "log10_prefactor": 12.4}, {"step": "MoF2* → MoF* + F*", "times": "1/2", "rev-vdW-DF2": [0.3, 0.93, 4.0, 5.7, 6.9], "r²SCAN+rVV10": [0.25, 0.94, 3.9, 5.6, 6.8], "optB88-vdW": [0.3, 0.93, 4.0, 5.7, 7.0], "RPBE": [0.15, 0.79, 5.5, 6.9, 8.0], "bonds_at_the_saddle": "Mo–F 2.29 Å", "log10_prefactor": 13.9}, {"step": "MoF* → Mo* + F*", "times": "1/2", "rev-vdW-DF2": [0.16, 0.58, 6.5, 7.6, 8.3], "r²SCAN+rVV10": [0.12, 0.62, 6.1, 7.2, 8.0], "optB88-vdW": [0.13, 0.55, 6.8, 7.8, 8.5], "RPBE": [0.41, 0.72, 5.0, 6.3, 7.3], "bonds_at_the_saddle": "Mo–F 2.80 Å", "log10_prefactor": 12.7}, {"step": "MoOF2* + F* → MoOF3*", "times": "1/2", "rev-vdW-DF2": [0.16, 0.6, 5.6, 6.7, 7.5], "r²SCAN+rVV10": [0.23, 0.61, 5.5, 6.6, 7.5], "optB88-vdW": [0.16, 0.58, 5.9, 6.9, 7.7], "RPBE": [0.0, 0.64, 5.2, 6.4, 7.2], "bonds_at_the_saddle": "Mo–F 2.38 Å", "log10_prefactor": 12.0}, {"step": "MoOF3* + F* → MoOF4*, with no saddle by assumption", "times": "1/2", "note": "Many starts of MoOF4* fell apart as they relaxed on the learned potential PET-MAD, so the simulation lets it split and rejoin with no saddle, beside any path that has one. DFT didn't test that.", "reaction_energy_eV": {"rev-vdW-DF2": 0.59, "r²SCAN+rVV10": 0.57, "optB88-vdW": 0.61, "RPBE": 0.79}}, {"step": "MoOF4* → MoOF4(g)", "times": "1/2", "rev-vdW-DF2": [3.61, 3.61, -20.1, -13.5, -8.9], "r²SCAN+rVV10": [4.19, 4.19, -26.3, -18.6, -13.3], "optB88-vdW": [3.7, 3.7, -21.1, -14.4, -9.7], "RPBE": [2.01, 2.01, -3.1, 0.5, 3.0], "log10_prefactor": 18.2}, {"step": "Mo* → Mo(s)", "times": "1/2", "reaction_energy_eV": {"rev-vdW-DF2": -1.12, "r²SCAN+rVV10": -1.18, "optB88-vdW": -1.03, "RPBE": -0.99}}]}, "by_thermodynamics": {"about": "Each reactant's most favourable overall reaction by itself or with the film, whatever its rate, among the calculated solids and this network's gases, by rev-vdW-DF2's free energy at 300 °C.", "MoO2F2": {"reaction": "1/4 Mo(s) + MoO2F2(g) → 3/4 MoO2(s) + 1/2 MoOF4(g)", "electronic energy, and free energy at 200, 300 and 400 °C with each gas at 1 bar, in eV": {"rev-vdW-DF2": [-1.27, -0.66, -0.54, -0.43], "r²SCAN+rVV10": [-1.52, -0.92, -0.8, -0.68], "optB88-vdW": [-1.39, -0.78, -0.66, -0.55], "RPBE": [-0.26, 0.34, 0.46, 0.58]}, "agreement": "The functionals disagree on the sign at 300 °C, where they differ by up to 1.26 eV, or 205% of its mean size."}, "SiH(CH3)3": {"reaction": "9 Mo(s) + SiH(CH3)3(g) → Mo3Si(s) + 3 Mo2C(s) + 5 H2(g)", "electronic energy, and free energy at 200, 300 and 400 °C with each gas at 1 bar, in eV": {"rev-vdW-DF2": [-0.71, -3.59, -4.0, -4.42], "r²SCAN+rVV10": [-0.13, -3.01, -3.42, -3.84], "optB88-vdW": [-0.32, -3.21, -3.61, -4.04], "RPBE": [0.43, -2.45, -2.85, -3.28]}, "agreement": "The functionals agree on the sign at 300 °C, where they differ by up to 1.15 eV, or 33% of its mean size."}}, "decomposition_in_the_gas": {"method": "Single points in Gaussian bases in our DFT code, on PBE0-D3(BJ) structures, for the single steps that a search with the learned potential OrbMol-v2 found likeliest. Saddles have transition-state theory's rates, and bonds that break without one a ceiling, from rejoining at every collision. The rates are for 10 Pa of the vapour in 100 Pa of N2, and are forward ones alone, so less is lost where the products rejoin. Surfaces, chains and routes of several steps aren't counted, and can be far faster. Against 5 measured rates of silanes' and aluminium alkyls' eliminations at high pressure, the rates were off by a mean factor of 18.1 in ωB97M-V, 19.8 in PBE0-D3(BJ) and 86.0 in r²SCAN-D4. As free-energy barriers, in ωB97M-V, 8 differences between them of over 0.2 eV (0.68 on average) were 29% off, and 100% had the right sign. So ωB97M-V missed our pass mark (tenfold, with differences under 50% off and 85% right in sign). No transition metal's rate was checked, nor the slowing at low pressure. These rates aren't in the simulation.", "MoO2F2": {"fastest_at_400_°C": "MoO2F2 → MoO2F + F", "log10 of a ceiling on the calculated channels' forward rate per second at 200, 300 and 400 °C": {"ωB97M-V": [-42.4, -32.4, -25.4], "PBE0-D3(BJ)": [-42.2, -32.2, -25.2], "r²SCAN-D4": [-44.9, -34.4, -27.0], "ωB97M(2)": [-42.9, -32.7, -25.7], "CCSD(T)": [-42.1, -32.1, -25.1]}}, "SiH(CH3)3": {"fastest_at_400_°C": "SiH(CH3)3 → Si(CH3)2 + CH4", "log10 of the calculated channels' forward rate per second at 200, 300 and 400 °C": {"ωB97M-V": [-21.5, -15.3, -10.8], "PBE0-D3(BJ)": [-20.0, -14.0, -9.5], "r²SCAN-D4": [-19.3, -13.0, -8.4], "ωB97M(2)": [-22.0, -15.7, -11.0], "CCSD(T)": [-21.1, -14.9, -10.3]}}}}, "simulated_growth": {"about": "Simulated every 25 °C. Growth is the metal's atoms a nm² in the last cycle, and counts from 0.15. It's unlimited, as in chemical vapour deposition, if it's over 30 or if a dose of the precursor by itself still deposits over a quarter as much after 200 to 1,900 s of it, on the shared steps, which lack any traps or routes that this cycle's add. That deposit may then still be changing, by tenfold or more. What one reactant deposits otherwise is named at about that share, and etching is a net loss of the metal. Such rates assume an endless supply of gas. Self-limited growth needn't be saturated, since the cycle may clear the residues that stop a reactant by itself. A window is where growth is self-limited, the metal's share of the deposit is within 9 at.% of the film's, the precursor doesn't go on depositing with its residues, and no foreign solid is named. One is named only if it's favoured at the end of every dose (in unlimited growth, of the precursor's), among the elements and the incomplete set of compounds, nearly all binary, that were calculated. The face also has to hold over one atom a nm² of each of its foreign elements, even if only in whole ligands, so a solid may be favoured within a window too. Of several, the one that gains most for each of its atoms is named, though another may be more stable. All four functionals put every checked deposition from a halide, a carbonyl or RuO4 too far uphill, by about half of its enthalpy's mean size, so a lack of growth, or etching, may be false even where they agree.", "doubt": "MoO2F or SiO leaves as fast as its vapour pressure in the model allows at 475 to 625 °C in rev-vdW-DF2; 525 to 575 °C in r²SCAN+rVV10; 500 to 650 °C in optB88-vdW; 425 to 475 °C in RPBE. That rate is an upper bound, and the pressure can be several powers of ten off, so any etching, onset or end of growth there is unsure. Near or below the simulated amounts of C* and O*, DFT's layers rebuild the face or react, so their saturation is unsure, and a real face may go on reacting.", "rev-vdW-DF2": {"outcomes": {"50 to 350 °C": "no growth of Mo, with solid C favoured", "375 to 475 °C": "no growth of Mo, with solid SiO2 favoured", "500 °C": "no growth of Mo, with solid C favoured", "525 to 550 °C": "no growth of Mo, with solid SiO2 favoured", "575 to 600 °C": "self-limited growth, with solid SiO2 favoured", "625 to 650 °C": "self-limited growth"}, "°C": [100, 150, 200, 250, 300, 350, 400], "Mo in a cycle": [0, 0, 0, 0, 0, 0.0064, 0], "Mo from the precursor alone": [0, 0.013, 0, 0, 0, 0, 0], "still_changing_in_the_last_cycle": "375 °C", "earlier_cycles_that_did_grow_where_the_last_doesn't,_if_ten_or_more": {"400 °C": 19}, "at_400_°C_where_the_cycles_give_no_growth": {"left_on_each_nm2": {"O*": 14, "SiO*": 4.2, "Si*": 2.6, "SiCH3*": 0.42}, "most_limiting_step": "The face is still slowly filling with O, of which the doses remove less than they bring."}}, "r²SCAN+rVV10": {"outcomes": {"50 to 325 °C": "no growth of Mo, with solid C favoured", "350 to 650 °C": "no growth of Mo, with solid SiO2 favoured"}, "°C": [100, 150, 200, 250, 300, 350, 400], "Mo in a cycle": [0.0075, 0, 0, 0, 0, 0, 0], "Mo from the precursor alone": [0, 0, 0.015, 0, 0, 0, 0], "earlier_cycles_that_did_grow_where_the_last_doesn't,_if_ten_or_more": {"125 °C": 12}, "at_400_°C_where_the_cycles_give_no_growth": {"left_on_each_nm2": {"O*": 14, "SiCH3*": 5.9, "Si*": 0.59, "SiO*": 0.36}, "most_limiting_step": "The face is still slowly filling with O, of which the doses remove less than they bring."}}, "optB88-vdW": {"outcomes": {"50 to 300 °C": "no growth of Mo, with solid C favoured", "325 to 550 °C": "no growth of Mo, with solid SiO2 favoured", "575 to 600 °C": "self-limited growth, with solid SiO2 favoured", "625 to 650 °C": "self-limited growth"}, "°C": [100, 150, 200, 250, 300, 350, 400], "Mo in a cycle": [0.0088, 0, 0, 0, 0, 0, 0.0053], "Mo from the precursor alone": [0, 0.007, 0.0098, 0, 0, 0, 0], "still_changing_in_the_last_cycle": "100 °C", "at_400_°C_where_the_cycles_give_no_growth": {"left_on_each_nm2": {"O*": 14, "SiO*": 3.5, "SiCH3*": 2.3, "Si*": 0.26}, "most_limiting_step": "The face is still slowly filling with O, of which the doses remove less than they bring."}}, "RPBE": {"outcomes": {"50 to 75 °C": "no growth of Mo", "100 to 600 °C": "no growth of Mo, with solid C favoured", "625 to 650 °C": "self-limited growth"}, "°C": [100, 150, 200, 250, 300, 350, 400], "Mo in a cycle": [0, 0, 0, 0, 0, 0.0075, 0.1], "Mo from the precursor alone": [0.0082, 0, 0, 0, 0, 0, 0], "still_changing_in_the_last_cycle": "50 and 425 °C", "at_400_°C_where_the_cycles_give_no_growth": {"left_on_each_nm2": {"O*": 8.0, "SiCH3*": 5.9, "C2*": 2.8, "C*": 0.52}, "most_limiting_step": "C* + O* → CO*, in the dose and purge of SiH(CH3)3. Its barrier on the bare face is 2.42 eV. Made ten times faster both ways, it raises the growth a few cycles later from 0.1 to 0.52, the most of 19 tried that pile up no residue. Over the last 20 of 200 more cycles the mean growth is 0.49 with that haste, and 0.095 without."}}, "rev-vdW-DF2, if every adsorbate crowds every other": {"50 to 200 °C": "no growth of Mo", "225 to 650 °C": "no growth of Mo, with solid MoO2 favoured"}, "rev-vdW-DF2, if a metal atom can join or leave the film with one halogen, as at a kink": {"50 to 350 °C": "no growth of Mo, with solid C favoured", "375 to 475 °C": "no growth of Mo, with solid SiO2 favoured", "500 °C": "self-limited growth, with solid C favoured", "525 to 550 °C": "no growth of Mo, with solid SiO2 favoured", "575 to 600 °C": "self-limited growth, with solid SiO2 favoured", "625 to 650 °C": "self-limited growth"}}, "one_simulated_cycle": {"about": "Cycle 39 of rev-vdW-DF2's simulation at 575 °C, on each nm². Only the largest amounts are given.", "doses": [{"dose": "MoO2F2", "gases_given_off_less_taken_up": {"MoO2F2(g)": -12, "SiF2(g)": 9.7, "CO(g)": 4.2, "MoO2F(g)": 3.3, "SiF4(g)": 0.55, "SiO(g)": 0.062, "MoOF2(g)": 0.023}, "left_after_its_purge": {"O*": 14, "SiO*": 3.7, "Si*": 0.073, "SiF*": 0.066}}, {"dose": "SiH(CH3)3", "gases_given_off_less_taken_up": {"H2(g)": 32, "CO(g)": 14, "CH3(g)": 12, "SiH(CH3)3(g)": -11, "CH4(g)": 1.3, "SiO(g)": 0.29, "SiF2(g)": 0.029}, "left_after_its_purge": {"Si*": 14, "O*": 3.8, "C2*": 1.6, "C*": 1.1}}]}, "simulated_window_up_to_400_°C": {"rev-vdW-DF2": "none", "r²SCAN+rVV10": "none", "optB88-vdW": "none", "RPBE": "none", "agreement": "No functional has one.", "rev-vdW-DF2, if every adsorbate crowds every other": "none", "rev-vdW-DF2, if a metal atom can join or leave the film with one halogen, as at a kink": "none"}}